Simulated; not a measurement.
{"defect": "a vacancy of O", "passivant": "2 F", "place": "0.9 Å into the amorphous SiO₂ from interface 1, the Si face, (0001), of 4H-SiC under nitrided SiO₂", "stack": "nitrided SiO₂ on the polar faces of 4H-SiC", "series": ["the passivants of one O vacancy (at O268, a vacancy of O) in a stack of nitrided SiO₂ on the polar faces of 4H-SiC, by the passivant"], "model": "The clean cell has 283 atoms and is 11.1 × 11.1 Å in the plane. It repeats 15 Å of 4H-SiC and 12 Å of amorphous SiO₂, with no vacuum. In the plane the 4H-SiC has r²SCAN's lattice constant (a = 3.078 Å). The film is one small, fully bonded network of about 2.3 g/cm³, which stands in for the glass. It has five N atoms near interface 1, but its band edges and permittivity are taken as the pure oxide's. Interface 1 has six Si–O and five Si–N bonds to the film, with one C adatom on three Si. Interface 2 has three C–Si and three C–O bonds to the film, with eight threefold N atoms in place of C. The cell is one of 48 networks that were annealed by switching bonds under a model of springs, with three H atoms on chosen sorts of site. The learned potential PET-MAD relaxed the lowest, and r²SCAN chose among eight for a low energy, a clean gap, a small field in the channel and a usual density. The cell was aged until 47 anneals and pushes with PET-MAD proposed nothing that r²SCAN put 0.01 eV lower. r²SCAN then relaxed its atoms and its period. A real interface has many local structures, and this is only one.", "method": "Plane-wave PAW DFT in our DFT code, with waves that fade out about a cutoff of 510 eV and end at 561, the one k-point (¼, ¼, ¼) and 0.01 eV of Gaussian smearing. The meta-GGA r²SCAN and the screened hybrid HSE06 each relaxed all the atoms, at a fixed lattice. The learned potential PET-MAD, which knows no charge, relaxed 48 starts of the bare defect and 52 with the passivant, and proposed their forms. Rough neutral single points, and then the relaxed states' orbitals, suggested which charges could be stable with the Fermi level between about -1.6 and 4.7 eV on HSE06's scale below. No charge past ±4 was tried, nor past ±2 in a cell that differs from the clean one only by an O atom or an added H. r²SCAN relaxed the likeliest forms, and any that were built by rule, with the charge +2, +1 or 0 when bare and +2, +1 or 0 with the passivant. In each charge that the bare defect or the passivated one held, it also relaxed any new form among the lowest two that another learned potential found from those forms and 32 or more distortions. For the bare and the passivated defect that search had two rounds, whose starts and forms are counted together, repeats included. The second had more and other distortions, and handed up to twice as many forms to r²SCAN. HSE06 relaxed the lowest of them, and further starts. Each charge's lowest state was then solved again with a free spin and a search for lower electronic states. A charge counts only if it stays at the defect, and its periodic images are removed by this study's own solution of Komsa and Pasquarello's model for layered dielectrics. The single points are only of the charges that HSE06 holds. So small a cell can't show a shallow level. A layer's band edges are calculated apart, in the same functional on a k-mesh, and lined up by the potential at its inner atoms. They are the bulk material's, and lack a thin layer's confinement, though a monolayer's are those of the lone sheet. A crystal's have r²SCAN's shift from spin–orbit coupling, which nothing else has, and a glass's lie in the tails of its bands. No energy has vibrations or temperature.", "known_errors": "Against 10 measured activation energies of H₂'s reaction with dangling bonds and of the H's loss, with zero-point terms, HSE06 was 0.35 eV off on average (16% of their size). That missed our marks, but beat predicting no change between like cases. The others' mean misses were: HISS 0.36 eV (17%), r²SCAN 0.39 eV (18%). At the Si and Ge of a channel, its barriers counted from H₂ in the gas were on average 0.33 eV too low (21%), and its energies to free an H atom 0.48 eV too high (18%). Some of the measured barriers count from H₂ dissolved in the oxide, which could move that first error by 0.1 eV (6%) either way. Those are all in Si, SiGe, SiC or SiO₂, and no other material's, passivant's or step's energy was checked. r²SCAN's anharmonic X–H stretches were on average 2.6% from 12 measured ones, some of them on free surfaces. That failed our check, as it did no better between like cases than predicting no change. Against 10 measured levels of dangling bonds at Si and SiC under SiO₂, HSE06 was 0.58 eV off on average (28% of the gap). That failed our check, as it did no better between like cases than predicting no change. On Si its +1/0 levels were on average 0.31 eV too low (28%), and its 0/−1 levels 0.13 eV too high (12%). On SiC those of a C adatom over a second-layer C, which may not be the measured centre, were 2.01 eV too high (62%). On the hollow site, which was tried afterwards, its +1/0 level was 0.43 eV too low (13%), and its 0/−1 level 0.92 eV too high (28%). Against 46 measured levels of main-group defects in bulk crystals, placed in the middle of such stacks' channels, HSE06 gave a value for 43, and was 0.13 eV off on average (7% of the gap). That missed our marks, but beat predicting no change between like cases. Against 24 measured levels of transition metals placed likewise, HSE06 was 0.18 eV off on average (13% of the gap). That passed our check. Against 9 measured levels in insulators, which are less surely assigned, HSE06 gave a value for 7, and was 0.54 eV off on average (8% of the insulator's calculated gap), mostly too low. That missed our marks, but beat predicting no change between like cases. Against 36 measured valence offsets at insulators, HSE06 was 0.73 eV off on average (36% of their size), mostly too low. That missed our marks, but beat predicting no change between like cases. HSE06's isotropic hyperfine couplings were a median of 22% from 9 measured ones. That missed our marks, but beat predicting no change between like cases. A 4×4 k-mesh moved r²SCAN's formation energies of seven defects by up to 0.03 eV (about 1%) in a stack on Si that is 12 Å wide, and a Si vacancy's by 0.18 eV (about 5%) in one of 11 Å. The search for forms had one round unless the method says two, and it can miss a lower one, above all in a glass. After one round, a harder search put some charge over 0.1 eV lower in r²SCAN in 18 of 70 random defects, by 0.55 eV on average (19% of those formation energies) and up to 1.3. After two, a third round did so in 8 of 50 others, by 0.47 eV on average (23% of those formation energies) and up to 1.0. A state with fewer than two unpaired electrons had our DFT code's light search for lower electronic states, and its standard one lowered none of 180 such states. In 139 defects, VASP's r²SCAN levels on the same structures differed by 0.02 eV on average (0.8% of the first layer's HSE06 gap). In 73 cases drawn at random, a wider search from another seed found a passivated form over 0.1 eV lower in r²SCAN for 21, by up to 3.44 eV (74% of its binding energy). In 69 cases, VASP's r²SCAN binding energy on the same structures differed by 0.03 eV on average (0.5%).", "notes": ["The lone interstitial: In HSE06's charge −1 it brings the new bond Si216–F284.", "Bare: The defect may have further levels in its own layer's wider gap, since a charge whose orbital lies in the bands of 4H-SiC can't be kept on it here.", "With the passivant: Other charges were tried only in r²SCAN, which gave none that HSE06 took up. This cell can't show a shallow level.", "With the passivant: The defect may have further levels in its own layer's wider gap, since a charge whose orbital lies in the bands of 4H-SiC can't be kept on it here."], "conventions": "Edges, levels and orbitals count from each functional's own valence edge of 4H-SiC, where that layer comes nearest to the bare defect, though a lone interstitial inside that layer counts from the edge at its own place. A built-in field makes that edge vary with depth, which moves any energy that changes the charge. A binding energy is what it takes to remove the passivant, and a reaction energy is negative where passivation gives energy off. An energy at an edge or at mid-gap has the Fermi level there in 4H-SiC, and each defect in its lowest held charge. Atoms keep their numbers in the clean stack, added ones follow those, and z runs across the layers. Each near atom is at its periodic image nearest the defect, so a bond may cross the cell's edge. An IAO charge is an atom's charge in our DFT code's intrinsic atomic orbitals.", "band_edges_eV": {"HSE06": {"4H-SiC": {"valence": 0.0, "conduction": 3.13}, "amorphous SiO₂": {"valence": -2.55, "conduction": 4.92}}, "HISS": {"4H-SiC": {"valence": 0.0, "conduction": 3.67}, "amorphous SiO₂": {"valence": -2.93, "conduction": 5.61}}, "TASK": {"4H-SiC": {"valence": 0.0, "conduction": 2.96}, "amorphous SiO₂": {"valence": -2.39, "conduction": 6.11}}, "r²SCAN": {"4H-SiC": {"valence": 0.0, "conduction": 2.6}, "amorphous SiO₂": {"valence": -2.12, "conduction": 4.25}}, "G₀W₀ from HSE06, in the bulk crystal, on HSE06's scale, with no like correction to the defect's levels": {"known_error": "G₀W₀'s edges aren't shown to be better than the hybrids'. It has no vertex terms or vibrations, its gap of Si is 1.41 eV, or 26% over the 1.12 measured at room temperature, and a start from r²SCAN made seven crystals' gaps 6 to 15% narrower.", "4H-SiC": {"valence": -0.68, "conduction": 3.01}}}, "binding_energy_eV": {"against 2 free F atoms": {"with both in charge 0": {"HSE06": 10.74, "HISS": 11.13, "r²SCAN": 11.32}, "at the valence edge": {"HSE06": 10.25, "HISS": 9.98, "r²SCAN": 11.32}, "at mid-gap": {"HSE06": 10.74, "HISS": 11.13, "r²SCAN": 11.32}, "at the conduction edge": {"HSE06": 10.74, "HISS": 11.13, "r²SCAN": 11.32}}, "against 2 separate atoms of interstitial F, as found at one place 5.3 Å into the amorphous SiO₂": {"at the valence edge, where HSE06 gives that the charge −1": {"HSE06": 7.95, "r²SCAN": 7.64}, "at mid-gap, where HSE06 gives that the charge −1": {"HSE06": 5.3, "r²SCAN": 5.04}, "at the conduction edge, where HSE06 gives that the charge −1": {"HSE06": 2.17, "r²SCAN": 2.43}}}, "reaction_energy_at_mid-gap_eV": {"exchanging atoms with F₂ molecules": {"HSE06": -9.19, "HISS": -9.83, "r²SCAN": -9.61}, "from 2 HF, giving off H₂": {"HSE06": -3.38, "HISS": -3.75, "r²SCAN": -3.98}}, "effect on the gap of 4H-SiC": {"bare, it has a deep level in the gap; with the passivant, it is neutral across the gap": ["HSE06", "HISS"], "bare, it is neutral across the gap; with the passivant, it is neutral across the gap": ["r²SCAN"]}, "lowest_held_charges_as_the_Fermi_level_rises_through_that_gap": {"bare": {"HSE06": ["+2", "0"], "HISS": ["+2", "0"], "TASK": ["0"], "r²SCAN": ["0"]}, "passivated": {"HSE06": ["0"], "HISS": ["0"], "r²SCAN": ["0"]}}, "charge_transition_levels_eV": {"bare": {"+2/+1, which are never the lowest together in HSE06": {"HSE06": 0.46, "HISS": 0.8, "TASK": -0.06, "r²SCAN": 0.01}, "+2/0": {"HSE06": 0.25, "HISS": 0.57, "TASK": -0.24, "r²SCAN": -0.13}, "+1/0, which are never the lowest together in HSE06": {"HSE06": 0.03, "HISS": 0.34, "TASK": -0.41, "r²SCAN": -0.26}}, "passivated": "No deep level was found."}, "agreement_of_the_functionals": {"spread_of_the_binding_energy_at_mid-gap": "0.58 eV, or 5% of HSE06's binding energy", "all_give_the_reaction_with_the_elements_one_sign": true, "all_give_one_effect_on_the_gap": false}, "bare_at_mid-gap_in_HSE06": [{"charge": "0", "net_spin_moment_mu_B": 0, "atoms": [{"atom": "Si199", "bonds_angstrom": {"O266": 1.612, "O251": 1.662, "N188": 1.749, "Si175": 2.449}, "bond_angles_degrees": [94.5, 98.9, 103.6, 109.7, 111.4, 136.8], "iao_charge": 1.33, "iao_charge_in_the_clean_stack": 1.74}, {"atom": "Si175", "bonds_angstrom": {"C159": 1.891, "C160": 1.903, "C157": 1.904, "Si199": 2.449}, "bond_angles_degrees": [92.0, 95.1, 103.2, 108.6, 112.3, 144.2], "iao_charge": 0.7, "iao_charge_in_the_clean_stack": 1.27}], "distances_across_the_defect_angstrom": {"Si199–Si175": 2.45}, "new_bonds_angstrom": {"Si175–Si199": 2.45}, "largest_move_of_a_host_atom_angstrom": {"within 5 Å": 0.31, "beyond": 0.21}, "included_correction_for_periodic_images_eV": 0.0}], "passivated_in_HSE06": [{"charge": "0", "net_spin_moment_mu_B": 0, "atoms": [{"atom": "F284", "bonds_angstrom": {"Si199": 1.58}, "iao_charge": -0.54}, {"atom": "F285", "bonds_angstrom": {"Si175": 1.601}, "iao_charge": -0.53}, {"atom": "Si199", "bonds_angstrom": {"F284": 1.58, "O266": 1.603, "O251": 1.632, "N188": 1.702}, "bond_angles_degrees": [104.3, 105.7, 106.5, 110.0, 114.4, 115.6], "iao_charge": 1.79, "iao_charge_in_the_clean_stack": 1.74}, {"atom": "Si175", "bonds_angstrom": {"F285": 1.601, "C160": 1.847, "C159": 1.861, "C157": 1.88}, "bond_angles_degrees": [106.3, 107.7, 107.8, 109.2, 112.5, 113.0], "iao_charge": 1.34, "iao_charge_in_the_clean_stack": 1.27}], "distances_across_the_defect_angstrom": {"Si199–Si175": 3.74}, "new_bonds_angstrom": {"Si175–F285": 1.6, "Si199–F284": 1.58}, "largest_move_of_a_host_atom_angstrom": {"within 5 Å": 1.05, "beyond": 0.08}, "included_correction_for_periodic_images_eV": 0.0, "near_atoms_angstrom": {"Si199": [-0.44, -1.19, 0.45], "F285": [0.36, 1.44, -0.55], "O251": [0.89, -1.35, -0.48], "O266": [-0.28, -0.23, 1.72], "N188": [-1.82, -0.66, -0.39], "Si175": [0.34, 1.39, -2.15], "Si180": [1.14, -1.52, -2.11], "F284": [-0.68, -2.64, 1.03], "C159": [1.65, 0.19, -2.7], "C157": [-1.38, 0.89, -2.73], "Si201": [-0.46, -0.63, 3.28], "N187": [-2.67, 2.09, -0.31], "O273": [2.15, -2.36, 1.77], "H183": [-0.94, -3.92, -0.67], "C160": [0.83, 3.07, -2.73], "O272": [-1.63, -1.76, 3.45], "O232": [-0.1, 4.47, -0.54], "N186": [1.86, -4.29, -0.39], "Si214": [-2.12, -3.28, 3.77], "O263": [-1.69, -4.46, 2.75], "O226": [0.57, -5.31, 1.69]}}], "higher_forms_with_the_passivant": {"charge 0": {"r²SCAN": [{"eV_higher": 1.23, "net_spin_moment_mu_B": 0, "new_bonds_angstrom": {"Si175–F285": 1.59, "Si199–F284": 1.6}}]}}, "charges_tried_and_not_held_with_the_passivant": {"r²SCAN": {"+2": "a hole lay in the stack's own filled states, wholly or in part", "+1": "a hole lay in the stack's own filled states, wholly or in part"}}, "run_times": ["r²SCAN relaxation in our DFT code, 33 runs (282 to 284 atoms): 42 to 1,219 s each on 16 vCPUs (AMD EPYC, AMD EPYC 9755, Intel Xeon, Intel Xeon 6975P-C).", "search of the defect's forms with the learned potential PET-MAD, 6 runs (282 to 284 atoms): 374 to 752 s each on 16 vCPUs (AMD EPYC, Intel Xeon).", "r²SCAN single point with a search for lower states in our DFT code, 6 runs (282 to 284 atoms): 93 to 241 s each on 16 vCPUs (AMD EPYC, AMD EPYC 9755, Intel Xeon).", "r²SCAN rough single points on the proposed forms in our DFT code, 12 runs (282 to 284 atoms): 62 to 201 s each on 16 vCPUs (AMD EPYC, AMD EPYC 9755, AMD EPYC 9R45, Intel Xeon, Intel Xeon 6975P-C).", "relaxations with a learned potential, and not DFT, 10 runs (282 to 284 atoms): 7 to 21 s each on one shared H100.", "HSE06 relaxation in our DFT code, 6 runs (282 to 284 atoms): 179 to 448 s each on 16 vCPUs (AMD EPYC, Intel Xeon).", "HSE06 single point with a search for lower states in our DFT code (283 atoms): 34 s on one H100.", "HSE06 single point with a search for lower states in our DFT code, 5 runs (282 to 284 atoms): 439 to 949 s each on 32 vCPUs (AMD EPYC, Intel Xeon).", "HISS single point with a search for lower states in our DFT code, 4 runs (282 to 283 atoms): 47 to 61 s each on one H200.", "TASK single point with a search for lower states in our DFT code, 4 runs (282 to 283 atoms): 86 to 138 s each on 16 vCPUs (AMD EPYC).", "HISS single point with a search for lower states in our DFT code (284 atoms): 647 s on 32 vCPUs (AMD EPYC)."]}